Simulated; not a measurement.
{"formula": "C5H6N2O2", "space_group": "Ibam", "property": "effective masses", "method": {"name": "r²SCAN+rVV10 without spin–orbit coupling or phonons, as the bare bands' conductivity masses, averaged over each edge's carriers at 300 K", "program": "The DFT code and BoltzTraP2 26.3.1"}, "notes": ["A carrier's mass is the harmonic mean over directions.", "The distance to the next band is the least at one k-point, among the states within 0.1 eV of the edge.", "Coordinates of k are in the reciprocal axes of the conventional cell.", "The remaining notes are on the crystal's structure and ground state.", "In a crystal of molecules, the gap in r²SCAN+rVV10 was typically 35 to 45% narrower than by G₀W₀ in our tests."], "values": {"electron_mass_mₑ": 6.3, "electron_masses_by_direction_mₑ": {"along c": 3.8, "along b": 5.5, "along a": 31}, "electron_density_of_states_mass_mₑ": 8.3, "effective_density_of_conduction_states_at_300_K_per_cm3": 6e+20, "conduction_bottom_at": "zone-boundary point k = (1, 0, 0)", "distance_to_the_next_conduction_band_eV": 0.0, "hole_mass_mₑ": 8.5, "hole_masses_by_direction_mₑ": {"along b": 5.7, "along c": 9.2, "along a": 15}, "hole_density_of_states_mass_mₑ": 9.5, "effective_density_of_valence_states_at_300_K_per_cm3": 7.4e+20, "valence_top_at": "near k = (0, 0.46, 0)", "distance_to_the_next_valence_band_eV": 0.02}, "structure": {"cell": {"a": 13.096, "b": 13.076, "c": 6}, "sites": [["C", "8j", 0.0378, 0.2319, 0], ["C", "8j", 0.1212, 0.397, 0], ["C", "8j", 0.1384, 0.0729, 0], ["C", "8j", 0.2201, 0.2378, 0], ["C", "8j", 0.2286, 0.1345, 0], ["H", "8j", 0.0202, 0.9129, 0], ["H", "8j", 0.1985, 0.4276, 0], ["H", "8j", 0.1967, 0.5998, 0], ["H", "8j", 0.2133, 0.7869, 0], ["H", "16k", 0.0798, 0.4219, 0.1481], ["O", "8j", 0.0455, 0.7253, 0], ["O", "8j", 0.1359, 0.978, 0], ["N", "8j", 0.048, 0.1277, 0], ["N", "8j", 0.1283, 0.2861, 0]], "relaxed_in": "r²SCAN+rVV10", "starting_structure": "a measured one from the Crystallography Open Database"}, "ground_state": {"method": "r²SCAN+rVV10", "program": "dft", "energy_above_hull_meV_per_atom": 155, "magnetic_order": "none"}, "notes_on_the_results": {"notes": ["The remaining notes are on the crystal's structure and ground state.", "Its volume ends 5% smaller than in the measured structure from which it began. The calculation leaves out thermal and zero-point expansion."], "on_the_method": {"known_error": "We have no test on crystals of molecules or on bands as narrow as its electrons' and holes', whose masses depend strongly on the functional, and whose real carriers often hop as small polarons."}}, "run_times": {"this_property": ["r²SCAN+rVV10 single point with band energies, 7 runs (60 atoms, 24 k-points): from 7 s (bands at 31 k-points) to 65 s (bands at 320 k-points) on 16 vCPUs, summing to 3.9 min.", "BoltzTraP2, band interpolation and Boltzmann transport (60 atoms, 8 bands, 441 irreducible k-points): 14 s on 4 vCPUs (AMD EPYC).", "Together these used 63 vCPU-minutes."]}}